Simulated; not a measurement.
{"series": "Core levels after a step on amorphous Ta₂O₅ with 4.7 OH per nm²: TaL₅ binds at O–H and loses L as HL", "what_changes": "the ligand L", "about": "These values are gathered from the members' own records, and the series may have further members that aren't given here. A pair of members is compared in the methods that have both. The methods disagree on it if two put it in opposite orders, each by more than any stated margin, and it's otherwise too close to tell if one is within that margin. Signs are counted likewise. A percentage is null where the mean size is within the margin. Agreement between methods doesn't show that they're right.", "quantities": [{"quantity": "Ta 4f7/2 binding energy from the clean face's vacuum level, in eV", "methods_and_checks": ["Plane-wave PAW DFT in VASP 6.6.1, as the difference of total energies with and without a core hole, corrected on a surface for the hole's periodic images. Each functional takes the same structure, which r²SCAN+rVV10 in our DFT code relaxed, mostly from a learned potential's proposal. Each element's binding energies are tied to one measured line, so the functionals' agreement on their size shows little, and it's their changes between members that test them. The runs have a frozen core, and on our test molecules r²SCAN's 2p shifts of Al, Si, P and S were on average 6 to 7% larger than all-electron PySCF's, by up to 0.6 eV, and some metals' were off by as large a share or more. A small shift whose initial- and final-state parts nearly cancel can be off by a larger one. A member with unlike atoms of an element gives the sort that its note names. Unless the quantity names an element, that atom can be of another element from one member to the next, as the one that binds comes first. Outside metals each face has its own zero, its vacuum level, so a change of binding energy between faces includes that of their potentials, and spectra wouldn't show it as it stands. Members can differ in their site and coverage, and their own records have the known errors."], "members": [{"member": "Cl", "note": "4f7/2 of Ta in Cl4Ta, bonded to 4 Cl, and to O of the surface; its own record has a doubt; its sort is unchecked against measurements", "r²SCAN": 31.39, "HSE06": 31.42, "PBEsol": 30.78}, {"member": "NMe₂", "note": "4f7/2 of Ta in C8H24N4Ta, bonded to 4 N, and to 2 O of the surface; its sort is unchecked against measurements", "r²SCAN": 29.37, "HSE06": 29.38, "PBEsol": 28.82}], "agreement": {"margin": 0.1, "all methods": {"on_each_member's_sign": {"agree": 2, "disagree": 0}, "on_each_pair's_order": {"agree": 1, "disagree": 0}}, "HSE06 against r²SCAN": {"on_each_member's_sign": {"agree": 2, "disagree": 0}, "on_each_pair's_order": {"agree": 1, "disagree": 0}, "mean_difference": 0.02, "mean_absolute_difference_as_percent_of_the_mean_size": 0.1, "mean_absolute_difference_in_changes_between_members_as_percent_of_their_mean_size": 1.0}, "PBEsol against r²SCAN": {"on_each_member's_sign": {"agree": 2, "disagree": 0}, "on_each_pair's_order": {"agree": 1, "disagree": 0}, "mean_difference": -0.58, "mean_absolute_difference_as_percent_of_the_mean_size": 1.9, "mean_absolute_difference_in_changes_between_members_as_percent_of_their_mean_size": 3.0}}}, {"quantity": "shift from the substrate's own line, of a surface atom that the species has changed, in eV", "methods_and_checks": ["Plane-wave PAW DFT in VASP 6.6.1, as the difference of total energies with and without a core hole, corrected on a surface for the hole's periodic images. Each functional takes the same structure, which r²SCAN+rVV10 in our DFT code relaxed, mostly from a learned potential's proposal. Each element's binding energies are tied to one measured line, so the functionals' agreement on their size shows little, and it's their changes between members that test them. The runs have a frozen core, and on our test molecules r²SCAN's 2p shifts of Al, Si, P and S were on average 6 to 7% larger than all-electron PySCF's, by up to 0.6 eV, and some metals' were off by as large a share or more. A small shift whose initial- and final-state parts nearly cancel can be off by a larger one. A member with unlike atoms of an element gives the sort that its note names. Unless the quantity names an element, that atom can be of another element from one member to the next, as the one that binds comes first. Outside metals each face has its own zero, its vacuum level, so a change of binding energy between faces includes that of their potentials, and spectra wouldn't show it as it stands. Members can differ in their site and coverage, and their own records have the known errors."], "members": [{"member": "Cl", "note": "1s of surface O bonded to Ta, and to Ta of the species; its own record has a doubt; its sort is unchecked against measurements", "r²SCAN": 0.72, "HSE06": 0.67, "PBEsol": 0.65}, {"member": "NMe₂", "note": "1s of surface O bonded to 2 Ta, and to Ta of the species; its sort is unchecked against measurements", "r²SCAN": 0.0, "HSE06": 0.0, "PBEsol": -0.04}], "agreement": {"margin": 0.1, "all methods": {"on_each_member's_sign": {"agree": 1, "disagree": 0, "too_close_to_tell": 1}, "on_each_pair's_order": {"agree": 1, "disagree": 0}}, "HSE06 against r²SCAN": {"on_each_member's_sign": {"agree": 1, "disagree": 0, "too_close_to_tell": 1}, "on_each_pair's_order": {"agree": 1, "disagree": 0}, "mean_difference": -0.025, "mean_absolute_difference_as_percent_of_the_mean_size": 6.9, "mean_absolute_difference_in_changes_between_members_as_percent_of_their_mean_size": 6.9}, "PBEsol against r²SCAN": {"on_each_member's_sign": {"agree": 1, "disagree": 0, "too_close_to_tell": 1}, "on_each_pair's_order": {"agree": 1, "disagree": 0}, "mean_difference": -0.055, "mean_absolute_difference_as_percent_of_the_mean_size": 15.3, "mean_absolute_difference_in_changes_between_members_as_percent_of_their_mean_size": 4.2}}}]}